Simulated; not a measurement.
{"formula": "Sr14Nb6O29", "space_group": "P1", "property": "refractive index and optical absorption", "method": {"name": "r²SCAN by independent particles, moved to HSE06's gap, without excitons, local fields, phonons or spin–orbit coupling", "program": "dft", "known_error": "In our tests on 54 crystals with direct gaps over 1.2 eV, it missed the refractive index measured below the gap by 3% on average, while Abbe numbers were about a quarter too high, and absorption near the edge was often only half the measured."}, "notes": ["The onsets share the error of HSE06's gap. In our tests on 35 oxides of early transition metals to which it gave over 4 eV, HSE06's gap was always wider than the measured one, mostly an edge of absorption, by 1.0 eV on average.", "The remaining notes are on the crystal's structure and ground state.", "In a wide-gap oxide of Ti, V, Nb, Ta, Mo or W, the gap in r²SCAN is typically 0 to 15% below the measured edge of absorption, by our tests."], "caution": "The crystal's structure or ground state is in some doubt; see the notes after the results.", "values": {"refractive_index_at_long_wavelengths": 1.92, "electronic_permittivity": 3.69, "refractive_index_at_589_nm": 1.96, "refractive_index_at_589_nm_by_polarisation": {"at 61° from c": 1.95, "at 30° from b": 1.96, "at 29° from c": 1.97}, "birefringence_at_long_wavelengths": 0.017, "birefringence_at_589_nm": 0.019, "abbe_number": 34, "onset_of_direct_absorption_at_1_per_μm_eV": 5.15, "onset_above_band_gap_eV": 0.34, "onset_of_direct_absorption_at_10_per_μm_eV": 5.51, "direct_absorption_at_589_nm_per_μm": 0, "efficiency_of_an_ideal_solar_cell_0.5_μm_thick_by_direct_absorption_percent": 0.0}, "structure": {"cell": {"a": 6.013, "b": 6.001, "c": 24.527, "alpha": 87.3, "beta": 85.2, "gamma": 60.52}, "sites": [["Sr", "1a", 0, 0, 0], ["Sr", "1a", 0.0072, 0.0224, 0.8576], ["Sr", "1a", 0.1555, 1.0636, 0.5353], ["Sr", "1a", 0.2407, 1.0328, 0.3918], ["Sr", "1a", 0.3579, 0.348, 0.7596], ["Sr", "1a", 0.3349, 0.3564, 0.0257], ["Sr", "1a", 0.4938, 0.3772, 0.6133], ["Sr", "1a", 0.5151, 0.3961, 0.4709], ["Sr", "1a", 0.6158, 0.8836, 0.2366], ["Sr", "1a", 0.7125, 0.6611, 0.7815], ["Sr", "1a", 0.658, 0.6844, 0.9207], ["Sr", "1a", 0.7956, 0.7424, 0.6363], ["Sr", "1a", 0.927, 0.6932, 0.376], ["Sr", "1a", 1.003, 0.1423, 0.1579], ["Nb", "1a", 0.1595, 0.9606, 0.697], ["Nb", "1a", 0.3346, 0.3474, 0.8919], ["Nb", "1a", 0.363, 0.5188, 0.1893], ["Nb", "1a", 0.6316, 0.6655, 0.0793], ["Nb", "1a", 0.5966, 0.3721, 0.3118], ["Nb", "1a", 0.8448, 0.7229, 0.5046], ["O", "1a", 0.0381, 0.4478, 0.8468], ["O", "1a", 0.0302, 0.7588, 0.2022], ["O", "1a", 0.1015, 0.632, 0.9435], ["O", "1a", 0.0863, 0.4073, 0.4581], ["O", "1a", 0.1397, 0.6373, 0.5509], ["O", "1a", 0.022, 0.1691, 0.7589], ["O", "1a", 0.3903, 0.1067, 0.677], ["O", "1a", 0.2462, 0.1122, 0.9342], ["O", "1a", 0.3084, 0.6517, 0.109], ["O", "1a", 0.3311, 0.2319, 0.1774], ["O", "1a", 0.3658, 0.6709, 0.2682], ["O", "1a", 0.4194, 0.5853, 0.8442], ["O", "1a", 0.3854, 0.562, 0.3737], ["O", "1a", 0.475, 0.6887, 0.0146], ["O", "1a", 0.4886, 0.6318, 0.6965], ["O", "1a", 0.569, 0.0521, 0.8396], ["O", "1a", 0.5704, 0.7949, 0.4551], ["O", "1a", 0.5851, 1.0643, 0.3311], ["O", "1a", 0.6387, 0.2495, 0.9368], ["O", "1a", 0.6025, 1.025, 0.5502], ["O", "1a", 0.6494, 0.6025, 0.1608], ["O", "1a", 0.6724, 0.2544, 0.2334], ["O", "1a", 0.6738, 0.9506, 0.0676], ["O", "1a", 0.7461, 0.5044, 0.5517], ["O", "1a", 0.9374, 0.353, 0.0646], ["O", "1a", 0.9018, 0.3543, 0.3273], ["O", "1a", 1.008, 0.7375, 0.7187], ["O", "1a", 0.9727, 0.0716, 0.6346], ["O", "1a", 0.9404, 0.9518, 0.456]], "relaxed_in": "r²SCAN", "starting_structure": "a calculated one from the Materials Project"}, "ground_state": {"method": "r²SCAN", "program": "dft", "energy_above_hull_meV_per_atom": 56, "magnetic_order": "none"}, "notes_on_the_results": {"notes": ["Every transition is moved up by 1.04 eV, which makes the least direct gap 4.87 eV, as in HSE06. The band gap in HSE06 is 4.81 eV, and without phonons nothing is absorbed between the two.", "The transition across r²SCAN's least direct gap, at Γ, is forbidden or nearly so: its Kane energy 2|p|²/m is under 0.01 eV. The first transition at that point whose mean Kane energy is 1 eV or more lies 0.93 eV higher.", "The polarisations' onsets lie close together: their spread, from where one reaches 1 per μm to where all do, is 0.08 eV.", "Up to 12 eV, the mean ε₂, smoothed by 0.1 eV, has peaks of 4.2 at 6.6 eV and 4.7 at 9.1 eV.", "The remaining notes are on the crystal's structure and ground state.", "The crystal's relaxation moved far from the starting structure."]}, "run_times": {"this_property": ["HSE06 single point with band energies (49 atoms, 9 k-points, bands at 9 k-points): 3.0 min on 32 vCPUs (Intel Xeon).", "r²SCAN single point with independent-particle optics (49 atoms, 30 k-points, 454 bands, k·p interpolation between the k-points): 2.9 min on 16 vCPUs (AMD EPYC).", "r²SCAN single point with independent-particle optics (49 atoms, 30 k-points, 1 k-point for the optics, 188 empty bands): 1.8 min on 16 vCPUs (AMD EPYC).", "Together these used 2.8 vCPU-hours."]}}